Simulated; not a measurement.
{"formula": "Sr3Au2Ge4", "space_group": "C2/m", "property": "Mössbauer parameters", "of": {"nucleus": "197Au"}, "method": {"name": "r²SCAN", "program": "dft", "known_error": "Those of linear gold(I) were 11 to 38% too small, and those of square-planar gold(III) up to 1.9 mm/s off, most of all where the measured one is near zero."}, "notes": ["Spin–orbit coupling is left out, which can move the gradients at and beside Au. In our tests it moved some heavy elements' by next to nothing, and Bi's in Bi₂Se₃ by over half.", "The line was fitted to shifts from −1.47 to +2.45 mm/s, so one outside that range may be further off."], "values": {"sites": {"Au": {"isomer_shift_mm_per_s": null, "quadrupole_splitting_mm_per_s": 3.24, "Vzz_1e21_V_per_m2": 30.6, "asymmetry": 0.01, "Vzz_axis": "at 90° to its shortest bond (to Ge)"}}}, "structure": {"cell": {"a": 11.945, "b": 4.362, "c": 8.85, "beta": 98.05}, "sites": [["Sr", "2a", 0, 0, 0], ["Sr", "4i", 0.3331, 0, 0.3329], ["Au", "4i", 0.3915, 0, 0.7193], ["Ge", "4i", 0.0536, 0, 0.3908], ["Ge", "4i", 0.279, 0, 0.9404]], "relaxed_in": "r²SCAN", "starting_structure": "a calculated one from the Alexandria database"}, "ground_state": {"method": "r²SCAN", "program": "dft", "energy_above_hull_meV_per_atom": 5, "magnetic_order": "none"}, "notes_on_the_results": {"notes": ["The parameters are for atoms at rest. Velocities are for the γ ray of 77.3 keV. The splitting has the sign of eQVzz, for the ground level's tabulated quadrupole moment Q of +547 mb (Stone, IAEA, INDC(NDS)-0833, 2021).", "At Au the isomer shift comes out as +4.18 mm/s.", "By Löwdin's projections in the DFT code, Au's d orbitals hold 9.59 electrons, and dxy + dx²−y² − (dxz + dyz)/2 − dz² is −0.06, with z along the axis of Vzz. These counts move charge from anions to cations, so they compare only between sites with like neighbours, and to about 0.03 electron. A positive imbalance makes Vzz more positive, but uneven p orbitals, which aren't counted, often outweigh it.", "The isomer shift is against a source in Pt, from the density at the nucleus by a straight line that is fitted to the measured shifts of 12 sites. It misses those by nearly a fifth of their range, so the shift isn't given as a value."]}, "run_times": {"this_property": ["r²SCAN single point with electric field gradients (9 atoms, 1,920 k-points): 39 s on 16 vCPUs (Intel Xeon).", "r²SCAN single point with electric field gradients on a coarser k-mesh as a check (9 atoms, 810 k-points): 3.1 min on 4 vCPUs (Intel Xeon).", "r²SCAN single point (9 atoms, 432 k-points): 17 s on 16 vCPUs (AMD EPYC).", "Together these used 27 vCPU-minutes."]}}